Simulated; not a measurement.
{"formula": "BiIn2S4", "space_group": "Imma", "property": "core-level shift in X-ray photoemission", "of": {"line": "In 3d", "reference": "indium, in space group 139"}, "method": {"name": "r²SCAN without spin–orbit coupling, with a core electron lifted to the Fermi level on one atom in a supercell of 56 atoms, and the valence electrons relaxed (ΔSCF). Our own script subtracts the reference crystal's result", "program": "VASP 6.6.1", "known_error": "In our tests on 43 lines of metals it missed the measured shifts by 0.3 eV on average, and Pd's and Pt's in intermetallics were about 0.6 too high."}, "notes": ["The sites of In are numbered as the structure lists them, and a value without a site is the mean over its atoms.", "A positive shift is a higher binding energy than the reference's. The initial-state part is from the level's depth in the ground state, and the screening part is positive where the hole is screened less well than in the reference. Satellites, vibrations and surfaces are left out.", "The level's depth is from the crystal's own cell, and the screening part from two runs of the supercell with the same settings, with the hole and without. There the hole's atom is a species of its own, and the others may have softer PAW files.", "The reference was calculated at its measured structure.", "The remaining notes are on the crystal's structure and ground state.", "Another structure of this formula, one built by analogy with a form of BiGa₂S₄, in space group P4/nnc, lies 79 meV per atom below the crystal."], "structure": {"cell": {"a": 7.875, "b": 8.095, "c": 11.25}, "sites": [["Bi", "4a", 0, 0, 0], ["In", "4c", 0.25, 0.25, 0.25], ["In", "4e", 0, 0.25, 0.6342], ["S", "8h", 0, 0.024, 0.2501], ["S", "8i", 0.2487, 0.25, 0.0102]], "relaxed_in": "r²SCAN+rVV10", "starting_structure": "a calculated one from the Alexandria database"}, "values": {"binding_energy_from_the_fermi_level_eV": 444.49, "binding_energy_shift_eV": 0.59, "initial_state_part_eV": 0.75, "screening_part_eV": -0.15, "binding_energy_from_the_fermi_level_by_site_eV": {"In1": 444.49, "In2": 444.5}, "binding_energy_shift_by_site_eV": {"In1": 0.59, "In2": 0.6}, "initial_state_part_by_site_eV": {"In1": 0.75, "In2": 0.74}, "screening_part_by_site_eV": {"In1": -0.17, "In2": -0.14}, "counted_from": "the Fermi level", "reference_counted_from": "the Fermi level"}, "ground_state": {"method": "r²SCAN+rVV10", "program": "our DFT code", "energy_above_hull_meV_per_atom": 120, "magnetic_order": "none"}, "notes_on_the_results": {"notes": ["The remaining notes are on the crystal's structure and ground state.", "Spin–orbit coupling takes the ground state's density of states at the Fermi level from 0.25 to 0.30 per eV per atom."]}, "run_times": {"this_property": ["VASP, r²SCAN ground state with its core levels, 2 runs: 42 s (1 atom, 20×20×20 k-mesh) and 5.4 min (14 atoms, 288 k-points) on 16 vCPUs (AMD EPYC).", "VASP, r²SCAN ΔSCF core-level binding energy from a ground state and a core-hole run, 3 runs: from 4.8 min (27 atoms, 75 k-points) to 12 min (56 atoms, 16 k-points) on 16 vCPUs, summing to 24 min.", "Together these used 8.0 vCPU-hours.", "Its runs, timed or not, include those on its reference."]}}